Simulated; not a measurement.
{"formula": "C5H6ClN3O2", "space_group": "P-1", "property": "effective masses", "method": {"name": "r²SCAN+rVV10 without spin–orbit coupling or phonons, as the bare bands' conductivity masses, averaged over each edge's carriers at 300 K", "program": "The DFT code and BoltzTraP2 26.3.1"}, "notes": ["A carrier's mass is the harmonic mean over directions.", "The distance to the next band is the least at one k-point, among the states within 0.1 eV of the edge.", "Values are capped at 50 mₑ. A heavier mass is only rough, and the interpolation's noise can make it far too light.", "Coordinates of k are in the reciprocal axes of the conventional cell.", "The remaining notes are on the crystal's structure and ground state.", "In a crystal of molecules, the gap in r²SCAN+rVV10 was typically 35 to 45% narrower than by G₀W₀ in our tests."], "caution": "Some of these results are doubtful; see the notes after them.", "values": {"electron_mass_mₑ": 4.9, "electron_masses_by_direction_mₑ": {"at 36° from b": 2.3, "at 35° from the normal to the bc plane": 8.4, "at 5° from the normal to the ab plane": 16}, "electron_density_of_states_mass_mₑ": 5.5, "effective_density_of_conduction_states_at_300_K_per_cm3": 3.2e+20, "conduction_bottom_at": "zone-boundary point k = (0.5, 0.5, 0)", "distance_to_the_next_conduction_band_eV": 0.15, "hole_mass_mₑ": 8.2, "hole_masses_by_direction_mₑ": {"at 36° from the normal to the ac plane": 3.0, "at 28° from a": 35, "at 3° from the normal to the ab plane": "over 50"}, "hole_density_of_states_mass_mₑ": 12, "effective_density_of_valence_states_at_300_K_per_cm3": 1e+21, "valence_top_at": "zone-boundary point k = (0.5, 0.5, 0)", "distance_to_the_next_valence_band_eV": 0.14}, "structure": {"cell": {"a": 6.64, "b": 6.938, "c": 8.413, "alpha": 66.74, "beta": 81.18, "gamma": 70.45}, "sites": [["C", "2i", 0.2337, 0.2567, 0.1894], ["C", "2i", 0.239, 0.7311, 0.09], ["C", "2i", 0.2449, 0.5702, 0.2695], ["C", "2i", 0.2492, 0.2565, 0.4841], ["C", "2i", 0.2612, 0.4128, 0.5432], ["H", "2i", 0.0835, 0.7813, 0.0331], ["H", "2i", 0.1036, 0.1836, 0.2267], ["H", "2i", 0.21, 0.3813, 0.0597], ["H", "2i", 0.2683, 0.8756, 0.0909], ["H", "2i", 0.3603, 0.6635, 0.0069], ["H", "2i", 0.385, 0.1287, 0.192], ["O", "2i", 0.2672, 0.5442, 0.7507], ["O", "2i", 0.2968, 0.1975, 0.8279], ["N", "2i", 0.2382, 0.3591, 0.3093], ["N", "2i", 0.2571, 0.6055, 0.4094], ["N", "2i", 0.2759, 0.3839, 0.7161], ["Cl", "2i", 0.2431, 0.9957, 0.5814]], "relaxed_in": "r²SCAN+rVV10", "starting_structure": "a measured one from the Crystallography Open Database"}, "ground_state": {"method": "r²SCAN+rVV10", "program": "dft", "energy_above_hull_meV_per_atom": 444, "magnetic_order": "none"}, "notes_on_the_results": {"notes": ["Holes, whose edge lies at the zone-boundary point k = (0.5, 0.5, 0): 3.03 mₑ at 36° from the normal to the ac plane, 34.6 at 28° from a and 120 at 3° from the normal to the ab plane, with a harmonic mean of 8.16. Their density-of-states mass, with all bands and valleys, is 11.9 mₑ. At the edge's own wavevector, the next band lies 0.43 eV lower. Among the states within 0.1 eV of the edge, that vertical distance falls to about 0.14 eV.", "The remaining notes are on the crystal's structure and ground state.", "Its volume ends 6% smaller than in the measured structure from which it began. The calculation leaves out thermal and zero-point expansion."], "on_the_method": {"known_error": "We have no test on crystals of molecules or on bands as narrow as its electrons' and holes', whose masses depend strongly on the functional, and whose real carriers often hop as small polarons."}}, "run_times": {"this_property": ["r²SCAN+rVV10 single point with band energies, 6 runs (34 atoms, 36 k-points): from 9 s (bands at 1 k-point) to 27 s (bands at 320 k-points) on 16 vCPUs (AMD EPYC), summing to 2.0 min.", "BoltzTraP2, band interpolation and Boltzmann transport (34 atoms, 4 bands, 479 irreducible k-points): 6 s on 4 vCPUs (AMD EPYC).", "Together these used 32 vCPU-minutes."]}}